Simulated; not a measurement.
{"formula": "InGaTeO6", "space_group": "P-31c", "property": "Bader charges", "method": {"name": "r²SCAN, with Bader's analysis of the density", "program": "our DFT code", "known_error": "In our tests on over 100 crystals, our DFT code's and VASP's mean charges of an element differed by 0.01 e in the median, and by about 0.3 e at most, in perchlorates, where our DFT code's match a calculation with all the electrons."}, "notes": ["A Bader charge is not an oxidation state: in a salt it's usually smaller, and in an alloy it also counts how the atoms share the space.", "Our own script averages the atoms' charges, and gives any maximum of the density on a bond between two like atoms of a non-metal or metalloid to those atoms.", "The values leave out spin–orbit coupling.", "The remaining notes are on the crystal's structure and ground state.", "The gap of an oxide of Zn, Cd, In or tetravalent Sn in r²SCAN is often half the real one."], "structure": {"cell": {"a": 5.081, "c": 9.195}, "sites": [["In", "2b", 0, 0, 0], ["Ga", "2c", "1/3", "2/3", 0.25], ["Te", "2d", "2/3", "1/3", 0.25], ["O", "12i", 0.0073, 0.36, 0.6351]], "relaxed_in": "r²SCAN", "starting_structure": "a calculated one from the Alexandria database"}, "values": {"mean_charges_e": {"In": 2.08, "Ga": 2.03, "Te": 3.46, "O": -1.26}, "mean_basin_volumes_Å3": {"In": 11.8, "Ga": 6.8, "Te": 8.3, "O": 12.6}}, "ground_state": {"method": "r²SCAN", "program": "our DFT code", "energy_above_hull_meV_per_atom": 14, "magnetic_order": "none"}, "run_times": {"this_property": ["Our DFT code, r²SCAN single point with Bader charges (18 atoms, 256 k-points): 26 s on 4 vCPUs (AMD EPYC)."]}}